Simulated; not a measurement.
{"formula": "Cs4KCuO2S", "space_group": "P4/mmm", "property": "refractive index and optical absorption", "method": {"name": "r²SCAN+rVV10 by independent particles, moved to HSE06's gap, without excitons, local fields, phonons or spin–orbit coupling", "program": "dft", "known_error": "In our tests on 54 crystals with direct gaps over 1.2 eV, it missed the refractive index measured below the gap by 3% on average, while Abbe numbers were about a quarter too high, and absorption near the edge was often only half the measured."}, "notes": ["The onsets share the error of HSE06's gap. In our tests on 80 compounds of Cu or Ag, HSE06 missed the measured gap by 0.35 eV on average, and was usually too narrow.", "The remaining notes are on the crystal's structure and ground state.", "r²SCAN binds monovalent Cu in oxides too weakly against divalent Cu and the metal, by about 0.1 eV for each Cu atom in our test against measurement. So it makes Cu₂O unstable against CuO and Cu, though the real one is stable.", "r²SCAN+rVV10 puts Cu's and Ag's filled d levels too high, so such a compound's gap is typically 0.6 to 1.1 eV too narrow, and can close."], "caution": "Some of these results are doubtful; see the notes after them.", "values": {"refractive_index_at_long_wavelengths": 1.81, "electronic_permittivity": 3.29, "refractive_index_at_589_nm": 1.88, "refractive_index_at_589_nm_by_polarisation": {"across c": 1.88, "along c": 1.89}, "birefringence_at_long_wavelengths": 0.003, "birefringence_at_589_nm": 0.011, "abbe_number": null, "onset_of_direct_absorption_at_1_per_μm_eV": 2.85, "onset_above_band_gap_eV": 0.63, "onset_of_direct_absorption_at_10_per_μm_eV": 3.86, "direct_absorption_at_589_nm_per_μm": 0, "efficiency_of_an_ideal_solar_cell_0.5_μm_thick_by_direct_absorption_percent": 2.9}, "structure": {"cell": {"a": 5.834, "c": 8.654}, "sites": [["Cs", "4i", 0, 0.5, 0.2525], ["K", "1a", 0, 0, 0], ["Cu", "1b", 0, 0, 0.5], ["O", "2g", 0, 0, 0.2941], ["S", "1c", 0.5, 0.5, 0]], "relaxed_in": "r²SCAN+rVV10", "starting_structure": "a calculated one from the Open Quantum Materials Database"}, "ground_state": {"method": "r²SCAN+rVV10", "program": "dft", "energy_above_hull_meV_per_atom": 48, "magnetic_order": "none"}, "notes_on_the_results": {"notes": ["Every transition is moved up by 1.17 eV, which makes the least direct gap 2.25 eV, as in HSE06. The band gap in HSE06 is 2.22 eV, and without phonons nothing is absorbed between the two.", "The transition across r²SCAN+rVV10's least direct gap, at Γ, is forbidden or nearly so: its Kane energy 2|p|²/m is under 0.01 eV. The first transition at that point whose mean Kane energy is 1 eV or more lies 1.69 eV higher.", "Direct absorption that is under 1 per μm, but can still matter in a thick piece, begins at the least direct gap of 2.25 eV.", "Some polarisation reaches 1 per μm at 2.76 eV, but from 3.08 to 3.65 eV none does, and only at 3.69 eV do they all. By axis, it is first reached at 3.66 eV across c and 2.76 eV along c. In between, the strongest absorption falls back to 0.01 per μm, at 3.30 eV.", "Up to 9 eV, the mean ε₂, smoothed by 0.1 eV, has 5 peaks, of which the lowest in energy and the most prominent are 0.11 at 2.9 eV, 3.6 at 4.1 eV, 3.7 at 5.4 eV and 3.1 at 6.4 eV.", "The mean index rises by 0.0638 from 656 to 486 nm, for an Abbe number of 13.9, which doesn't count, since the crystal absorbs at or near those wavelengths.", "Sunlight (AM1.5G) offers 10.3 mA/cm² above the band gap of 2.22 eV, of which a film 500 nm thick on a mirror, with no reflection at its front, absorbs 1.7. With only the radiative loss of a perfect absorber with that gap, a film's efficiency would be 2.9%. That is as uncertain as the absorption near the edge.", "The shift exceeds the gap that it corrects, so the strength of the absorption near the edge is uncertain.", "A weaker band lies below the main absorption, and the onset at 1 per μm may be either's."]}, "run_times": {"this_property": ["HSE06 single point with band energies (9 atoms, 64 k-points, bands at 1 k-point): 14 s on 16 vCPUs (Intel Xeon).", "r²SCAN+rVV10 single point with independent-particle optics (9 atoms, 64 k-points, 93 bands, k·p interpolation between the k-points): 25 s on 4 vCPUs (AMD EPYC).", "r²SCAN+rVV10 single point with independent-particle optics (9 atoms, 64 k-points, 1 k-point for the optics, 16 empty bands): 15 s on 4 vCPUs (AMD EPYC).", "Together these used 6.4 vCPU-minutes."]}}